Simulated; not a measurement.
{"formula": "Rb2NpF7", "space_group": "C2/c", "property": "band gap", "method": {"name": "HSE06, without phonons or spin–orbit coupling", "program": "dft", "known_error": "We have no test on such magnets, and in our tests on four magnetic dioxides of actinides HSE06 missed the measured gap by 0.3 eV on average."}, "notes": ["Spin–orbit coupling, which is left out, splits a partly filled f shell, and may change this gap markedly.", "Coordinates of k are in the reciprocal axes of the conventional cell.", "The remaining notes are on the crystal's structure and ground state.", "A partly filled 5f shell has several states in r²SCAN, and a calculation can end in one that is up to 0.1 eV per atom above the lowest, with another gap and another ranking of the magnetic orders.", "The ground state's moments on neptunium are the spins alone, without the orbital moments that spin–orbit coupling brings. The real moments on neptunium, and their order, may be quite different, or they may vanish.", "r²SCAN puts the filled 5f levels of neptunium too high and the empty ones too low, so the real gap may be much wider than r²SCAN's, as it was by 1.5 to 2 eV in our tests of three dioxides.", "r²SCAN can choose the wrong magnetic order, or give one to a crystal that really has none."], "caution": "The crystal's structure or ground state is in some doubt; see the notes after the results.", "values": {"band_gap_eV": 3.32, "gap_type": "direct", "valence_top_at": "Γ", "conduction_bottom_at": "Γ", "least_direct_gap_eV": 3.32, "band_gap_with_spin_orbit_eV": null}, "structure": {"cell": {"a": 14.014, "b": 6.954, "c": 8.085, "beta": 124.42}, "sites": [["Rb", "8f", 0.1717, 0.0098, 0.1152], ["Np", "4e", 0, 0.4728, 0.25], ["F", "4e", 0, 0.1554, 0.25], ["F", "8f", 0.0745, 0.373, 0.0815], ["F", "8f", 0.1104, 0.2911, 0.7907], ["F", "8f", 0.1702, 0.3804, 0.4812]], "relaxed_in": "r²SCAN", "starting_structure": "a calculated one from the Alexandria database"}, "ground_state": {"method": "r²SCAN", "program": "dft", "energy_above_hull_meV_per_atom": 0, "band_gap_eV": 0.94, "band_gap_with_spin_orbit_eV": 0.84, "magnetic_order": "ferromagnetic", "kind_of_order_is_decided_in_this_method": false}, "notes_on_the_results": {"notes": ["Both edges belong to the majority spin.", "The conduction bands are as low at the zone-boundary point k = (0.5, 0.5, 0), to within 0.01 eV.", "HSE06 with spin–orbit coupling isn't set up here for magnets. The change that the coupling makes in r²SCAN would leave a gap of 3.21 eV, but what it does to this partly filled shell there needn't hold in HSE06.", "The remaining notes are on the crystal's structure and ground state.", "The magnetic order is undecided, since the lowest states are too close to rank with confidence."]}, "run_times": {"this_property": ["HSE06 single point with band energies, 2 runs (20 atoms, 3×3×3 k-mesh, bands at 7 k-points, spin-polarised): 5.2 to 6.7 min each on 16 vCPUs (Intel Xeon).", "PBEsol+U single point, 2 runs (20 atoms, 12 k-points, spin-polarised): 12 to 18 s each on 4 vCPUs (Intel Xeon).", "PBEsol+U search for the lowest filling of the orbitals (20 atoms, 12 k-points, spin-polarised, light settings): 67 s on 4 vCPUs (Intel Xeon).", "Together these used 3.3 vCPU-hours."]}}